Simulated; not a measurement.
{"formula": "Sb", "space_group": "R-3m", "property": "sound speeds, the Debye temperature, and rough estimates of the thermal conductivity", "method": {"name": "Christoffel's equation for sound, starting from the crystal as relaxed in OFR2", "program": "VASP 6.6.1", "run_in": "OFR2", "by_quantity": ["Debye temperature, longitudinal speed of sound, transverse speed of sound: OFR2, from the elastic constants"], "in_general": "The elastic constants, from strained cells in the ground state's own method, give the speeds and the Debye temperature. Cahill's model gives the conductivity of a glass, and Slack's formula a rough one for the crystal, with no scattering calculated and the anharmonicity guessed from Poisson's ratio. In our test on 51 measured crystals, with r²SCAN's elastic constants, Slack's was typically off by a factor of 2.6, either way. The ground state's own program gives the stresses. Our own scripts fit the elastic constants to them, and apply the published formulas."}, "structure": {"cell": {"a": 4.318, "c": 11.189}, "sites": [["Sb", "6c", 0, 0, 0.2337]], "relaxed_in": "OFR2", "starting_structure": "a measured one from the Crystallography Open Database"}, "values": {"longitudinal_sound_speed_of_a_polycrystal_in_km/s": 3.64, "shear_sound_speed_of_a_polycrystal_in_km/s": 2.07, "Debye_mean_of_the_sound_speeds_in_km/s": 2.19, "highest_sound_speed_in_any_direction_in_km/s": 4.57, "lowest_sound_speed_in_any_direction_in_km/s": 1.51, "acoustic_impedance_of_a_polycrystal_in_MRayl": 24.5, "Debye_temperature_from_the_elastic_constants_in_K": 209, "least_lattice_thermal_conductivity_at_300_K_by_Cahill's_model_in_W/(m_K)": 0.43, "lattice_thermal_conductivity_at_300_K_by_Slack's_formula_in_W/(m_K)": 9.6}, "notes_on_the_results": {"notes": ["Sound, from the elastic constants by VASP's OFR2: in a polycrystal 3.64 km/s lengthwise and 2.07 in shear, from a bulk modulus of 50.6 GPa, a shear modulus of 28.9 GPa and a density of 6.71 g/cm³. Its acoustic impedance is 24.5 MRayl.", "The three waves' speeds in km/s are 4.12, 3.03 and 1.51 along a; 2.82, 2.40 and 2.40 along c. Over all directions they range from 1.51 to 4.57.", "Debye temperature: 209 K, from a mean speed of 2.19 km/s, which is over the single crystal's directions and weights the slowest waves most.", "Cahill's model gives 0.43 W/(m K) at 300 K for the conductivity that its lattice would have as a glass, which is roughly the least that it could have.", "Slack's formula gives 9.6 W/(m K) at 300 K, for 2 atoms in the primitive cell and a Grüneisen parameter of 1.55, which is only guessed from Poisson's ratio, 0.26. No scattering of phonons was calculated."]}, "run_times": {"this_calculation": ["The learned potential PET-OMat, finite-difference Hessian to precondition DFT's relaxation, 4 runs (2 atoms): 7 s each on 4 vCPUs (AMD EPYC), summing to 28 s.", "VASP, OFR2 relaxation in a fixed cell for the elastic constants, 4 runs (2 atoms, 19×19×19 k-mesh): from 4.5 min (2 steps) to 11 min (3 steps) on 32 vCPUs, summing to 32 min.", "Together these used 17 vCPU-hours."]}}